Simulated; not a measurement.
{"formula": "Na3YBr6", "space_group": "P2_1/c", "property": "orbital make-up of the electronic states", "method": {"name": "r²SCAN+rVV10, with Löwdin's projections of the states", "program": "our DFT code", "known_error": "In our tests on 61 crystals, our DFT code and VASP agreed within 0.05 eV on a centre and 1 point on a share nine times in ten, but another choice of orbitals often changes a share by 10 to 60% of itself, and typically moves a centre by 0.1 eV, or by 0.3 for an early metal's d and 0.7 for a metal's p."}, "notes": ["Our DFT code projects the states on free atoms' orbitals, made orthogonal by Löwdin's method, and our own script averages over energy, so counts and shares are approximate.", "A shell's centre is the mean energy of the middle 80% of its filled states, over all its element's atoms, and its marks are the means around their 10% and 90% points. Its count includes its share of the bonds, so a formally empty shell has one too.", "Energies are from the valence-band top, and states are counted down to −17 eV. A shell may have gaps between its marks, so its centre is a mean and needn't be a level. Weight in a distant band can pull a mark far out, and the centre too.", "The shares of the highest filled and the lowest empty state are means over any states that are degenerate with them. Those within 0.3 eV can differ, since a flatter band nearby can outweigh that state.", "The rest of the states lies in shells that aren't named, such as most elements' outer s, or in no orbital, as between the atoms. Most metals' empty p shells aren't projected on, so their neighbours' counts and shares take in part of that weight.", "The d shell of Y is wide enough to take in part of the neighbours' states, so its weight in the filled states can be too high.", "These states are calculated without spin–orbit coupling, which would split Br 4p.", "The remaining notes are on the crystal's structure and ground state.", "The gap of a halide in r²SCAN+rVV10 is typically 25 to 35% too narrow, by our tests."], "structure": {"cell": {"a": 7.046, "b": 7.655, "c": 12.649, "beta": 122.91}, "sites": [["Na", "2a", 0, 0, 0], ["Na", "4e", 0.204, 0.0972, 0.7435], ["Y", "2d", 0.5, 0, 0.5], ["Br", "4e", 0.1058, 0.1786, 0.4288], ["Br", "4e", 0.2575, 0.688, 0.423], ["Br", "4e", 0.4077, 0.0574, 0.2574]], "relaxed_in": "r²SCAN+rVV10", "starting_structure": "a calculated one from the Materials Project"}, "values": {"filled_shells": {"Y 4d": {"electrons_per_atom": 1.7, "centre_eV": null, "lower_mark_eV": null, "upper_mark_eV": -0.9}, "Br 4p": {"electrons_per_atom": 5.6, "centre_eV": -1.16, "lower_mark_eV": -2.2, "upper_mark_eV": -0.3}}, "shares_within_0.3_eV_of_the_valence_band_top_percent": {"Br 4p": 99, "Y 4d": 1, "the rest": 1}, "shares_within_0.3_eV_of_the_conduction_band_bottom_percent": {"Y 4d": 82, "Br 4p": 10, "the rest": 8}, "shares_of_the_highest_filled_state_percent": {"Br 4p": 99, "the rest": 1}, "shares_of_the_lowest_empty_state_percent": {"Y 4d": 83, "Br 4p": 7, "the rest": 10}}, "ground_state": {"method": "r²SCAN+rVV10", "program": "our DFT code", "energy_above_hull_meV_per_atom": 7, "magnetic_order": "none"}, "notes_on_the_results": {"notes": ["Part of Y 4d lies far down, among the s bands, which pull its lower mark down to −12.8 eV, and can pull its centre too, which comes out at −2.77 eV, so neither is given as a value."]}, "run_times": {"this_property": ["Our DFT code, r²SCAN+rVV10 single point with density of states (20 atoms, 48 k-points, 384-point k-mesh for the density of states): 53 s on 16 vCPUs (AMD EPYC)."]}}